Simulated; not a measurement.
{"formula": "C15H15BF4N2", "space_group": "P2_1", "property": "orbital make-up of the electronic states", "method": {"name": "r²SCAN+rVV10, with Löwdin's projections of the states", "program": "our DFT code", "known_error": "In our tests on 61 crystals, our DFT code and VASP agreed within 0.05 eV on a centre and 1 point on a share nine times in ten, but another choice of orbitals often changes a share by 10 to 60% of itself, and typically moves a centre by 0.1 eV, or by 0.3 for an early metal's d and 0.7 for a metal's p."}, "notes": ["Our DFT code projects the states on free atoms' orbitals, made orthogonal by Löwdin's method, and our own script averages over energy, so counts and shares are approximate.", "A shell's centre is the mean energy of the middle 80% of its filled states, over all its element's atoms, and its marks are the means around their 10% and 90% points. Its count includes its share of the bonds, so a formally empty shell has one too.", "What a shell has below the lowest energy that is counted, as in the 2s bands of N, O and F, is left out, so its count can be short.", "Energies are from the valence-band top, and states are counted down to −12 eV. A shell may have gaps between its marks, so its centre is a mean and needn't be a level. Weight in a distant band can pull a mark far out, and the centre too.", "The shares of the highest filled and the lowest empty state are means over any states that are degenerate with them. Those within 0.3 eV can differ, since a flatter band nearby can outweigh that state.", "The rest of the states lies in shells that aren't named, such as most elements' outer s, or in no orbital, as between the atoms.", "The remaining notes are on the crystal's structure and ground state.", "In a crystal of molecules, the gap in r²SCAN+rVV10 was typically 35 to 45% narrower than by G₀W₀ in our tests."], "structure": {"cell": {"a": 6.195, "b": 11.294, "c": 9.631, "beta": 103.85}, "sites": [["C", "2a", 0.017, 0, 0.3548], ["C", "2a", 0.0618, 0.0463, 0.6058], ["C", "2a", 0.0779, 0.3671, 0.8538], ["C", "2a", 0.1385, 0.6105, 0.4307], ["C", "2a", 0.1446, 0.9894, 0.4969], ["C", "2a", 0.1776, 0.5637, 0.6792], ["C", "2a", 0.1854, 0.033, 0.1526], ["C", "2a", 0.1796, 0.0364, 0.7519], ["C", "2a", 0.2553, 0.6195, 0.571], ["C", "2a", 0.2485, 0.3073, 0.3859], ["C", "2a", 0.3298, 0.3598, 0.2797], ["C", "2a", 0.3513, 0.9248, 0.5393], ["C", "2a", 0.373, 0.9753, 0.7905], ["C", "2a", 0.3762, 0.3134, 0.5269], ["C", "2a", 0.4655, 0.9198, 0.6855], ["H", "2a", 0.0027, 0.3221, 0.9301], ["H", "2a", 0.0567, 0.0967, 0.1069], ["H", "2a", 0.0895, 0.2623, 0.3614], ["H", "2a", 0.1371, 0.3036, 0.7867], ["H", "2a", 0.1084, 0.0787, 0.8318], ["H", "2a", 0.2007, 0.6509, 0.3456], ["H", "2a", 0.2161, 0.4216, 0.9097], ["H", "2a", 0.2351, 0.8919, 0.2905], ["H", "2a", 0.2421, 0.9857, 0.0699], ["H", "2a", 0.2365, 0.3557, 0.1692], ["H", "2a", 0.2708, 0.5724, 0.7891], ["H", "2a", 0.3251, 0.0768, 0.2239], ["H", "2a", 0.3238, 0.2703, 0.6141], ["H", "2a", 0.4089, 0.6691, 0.5991], ["H", "2a", 0.4612, 0.9683, 0.9015], ["B", "2a", 0.3443, 0.7168, 0.025], ["N", "2a", 0.0947, 0.9435, 0.2379], ["N", "2a", 0.4316, 0.8701, 0.4374], ["F", "2a", 0.1827, 0.7698, 0.9148], ["F", "2a", 0.2451, 0.6213, 0.0799], ["F", "2a", 0.4212, 0.7995, 0.1346], ["F", "2a", 0.4783, 0.1774, 0.0294]], "relaxed_in": "r²SCAN+rVV10", "starting_structure": "a measured one from the Crystallography Open Database"}, "values": {"filled_shells": {"C 2p": {"electrons_per_atom": 2.8, "centre_eV": -4.89, "lower_mark_eV": -9.3, "upper_mark_eV": -1.2}, "H 1s": {"electrons_per_atom": 0.6, "centre_eV": -5.52, "lower_mark_eV": -9.3, "upper_mark_eV": -3.3}, "B 2p": {"electrons_per_atom": 0.8, "centre_eV": -6.36, "lower_mark_eV": -6.7, "upper_mark_eV": -5.7}, "N 2p": {"electrons_per_atom": 3.2, "centre_eV": -5.23, "lower_mark_eV": -9.7, "upper_mark_eV": -1.0}, "F 2p": {"electrons_per_atom": 5.6, "centre_eV": -4.12, "lower_mark_eV": -6.9, "upper_mark_eV": -2.6}}, "shares_within_0.3_eV_of_the_valence_band_top_percent": {"C 2p": 96, "N 2p": 2, "F 2p": 1, "the rest": 1}, "shares_within_0.3_eV_of_the_conduction_band_bottom_percent": {"C 2p": 79, "N 2p": 17, "the rest": 4}, "shares_of_the_highest_filled_state_percent": {"C 2p": 98, "F 2p": 1, "the rest": 1}, "shares_of_the_lowest_empty_state_percent": {"C 2p": 81, "N 2p": 15, "the rest": 4}}, "ground_state": {"method": "r²SCAN+rVV10", "program": "our DFT code", "energy_above_hull_meV_per_atom": 155, "magnetic_order": "none"}, "notes_on_the_results": {"notes": ["The remaining notes are on the crystal's structure and ground state.", "Its volume ends 6% smaller than in the measured structure from which it began. The calculation leaves out thermal and zero-point expansion."]}, "run_times": {"this_property": ["Our DFT code, r²SCAN+rVV10 single point with density of states (74 atoms, 36 k-points, 270-point k-mesh for the density of states): 2.3 min on 16 vCPUs (AMD EPYC)."]}}